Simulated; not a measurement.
{"formula": "Ga5Sn", "space_group": "Cmmm", "property": "plasma frequency and Fermi velocity", "method": {"name": "r²SCAN", "program": "The DFT code and BoltzTraP2 26.3.1", "known_error": "In our tests on 28 metals, its plasma frequencies missed the measured ones by 13% in the median and were mostly too high, most of all in the magnets Fe and FeSn, at 1.7 and 2.6 times the measured."}, "notes": ["BoltzTraP2 interpolated the bands from 14718 irreducible k-points. The sums over the Fermi surface are at 300 K, without spin–orbit coupling. The plasma frequency is Drude's, unscreened. All electrons are taken to have one mean free path λ, which isn't calculated. Correlations that make electrons heavier are left out.", "The remaining notes are on the crystal's structure and ground state.", "r²SCAN puts grey tin, the reference for Sn, about 0.1 eV per atom too far below white tin, the metal (against the real difference in Mehl et al., arXiv:2010.07168). So a metal's formation energy can be about 0.1 eV too high for each Sn atom, as our fit to measured intermetallics also finds, with a wide scatter. That changes its energy above the hull only where elemental Sn is a competing phase."], "values": {"plasma_frequency_eV": 10.7, "rms_fermi_velocity_1e5_m_per_s": 15.5, "resistivity_times_mean_free_path_1e-16_ohm_m2": 6.95, "lowest_plasma_frequency_eV": 10.45, "highest_plasma_frequency_eV": 10.9, "resistivity_times_mean_free_path_along_best_axis_1e-16_ohm_m2": 6.66, "resistivity_times_mean_free_path_along_worst_axis_1e-16_ohm_m2": 7.3}, "structure": {"cell": {"a": 4.806, "b": 12.269, "c": 4.009}, "sites": [["Ga", "2a", 0, 0, 0], ["Ga", "4i", 0, 0.3164, 0], ["Ga", "4j", 0, 0.1641, 0.5], ["Sn", "2c", 0.5, 0, 0.5]], "relaxed_in": "r²SCAN", "starting_structure": "a calculated one from the Alexandria database"}, "ground_state": {"method": "r²SCAN", "program": "dft", "energy_above_hull_meV_per_atom": 171, "magnetic_order": "none"}, "notes_on_the_results": {"notes": ["The plasma frequency is 10.90 eV along a, 10.74 along c and 10.45 along b, with a root mean square of 10.70. On their own k-mesh, these sums have 0.36 states per eV and atom at the Fermi level.", "The resistivity times λ is 6.66 × 10⁻¹⁶ Ω m² along a, 6.92 along c and 7.30 along b, with a harmonic mean of 6.95."]}, "run_times": {"this_property": ["r²SCAN single point with band energies (6 atoms, 384 k-points, bands at 115 k-points): 12 s on 4 vCPUs (AMD EPYC).", "r²SCAN single point with band energies, 16 runs (6 atoms, 384 k-points): from 9 s (bands at 320 k-points) to 34 s (bands at 2,705 k-points) on 16 vCPUs (AMD EPYC), summing to 5.5 min.", "BoltzTraP2, band interpolation and Boltzmann transport, 4 runs (6 atoms, 8 bands): from 13 s (115 irreducible k-points) to 33 s (1,962 irreducible k-points) on 4 vCPUs (AMD EPYC), summing to 80 s.", "BoltzTraP2, band interpolation and Boltzmann transport, 2 runs (6 atoms, 8 bands): 2.3 min (5,410 irreducible k-points) and 15 min (14,718 irreducible k-points) on 32 vCPUs (AMD EPYC).", "Together these used 11 vCPU-hours."]}}